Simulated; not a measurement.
{"formula": "Rb2SnBr6", "space_group": "Fm-3m", "property": "relaxed structure and ground state", "method": {"name": "PBE", "program": "dft", "in_general": "The crystal is relaxed with density functional theory in a plane-wave PAW code, using PBE, a GGA functional, with spin. DFT starts from a learned potential's guess (PET-MAD or PET-OMat) where that lies near the starting structure, and from the starting structure too where the guess goes far. A few collinear magnetic orders are tried wherever a moment survives, and the relaxation keeps the starting symmetry unless such an order lowers it. All this is at 0 K, for perfectly ordered crystals, without zero-point energy, spin–orbit coupling, a Hubbard U or long-range dispersion forces."}, "structure": {"cell": {"a": 11.008}, "sites": [["Rb", "8c", 0.25, 0.25, 0.25], ["Sn", "4a", 0, 0, 0], ["Br", "24e", 0.2408, 0, 0]], "relaxed_in": "PBE", "starting_structure": "a calculated one from the Materials Project", "before_relaxation": {"space_group": "Fm-3m", "cell": {"a": 10.782}, "sites": [["Rb", "8c", 0.25, 0.25, 0.25], ["Sn", "4a", 0, 0, 0], ["Br", "24e", 0.2432, 0, 0]]}}, "values": {"volume_Å3_per_atom": 37.05, "density_g_per_cm3": 3.83, "formation_energy_eV_per_atom": -1.217, "band_gap_eV": 1.32, "least_direct_gap_eV": 1.32, "magnetic_order": "none"}, "notes_on_the_results": {"notes": ["Relaxed Rb₂SnBr₆: space group Fm-3m, 9 atoms in the primitive cell, 37.05 Å³ per atom, 3.83 g/cm³", "Neighbours: Rb has 12 Br at 3.89 Å [RbBr₁₂ cuboctahedron]. Sn has 6 Br at 2.65 Å [SnBr₆ octahedron]. Br has 1 Sn at 2.65 Å and 4 Rb at 3.89 Å.", "Formation energy: −1.217 eV per atom, from bcc Rb (space group Im-3m), grey Sn (space group Fd-3m) and solid Br₂ (space group Cmce).", "Magnetism: no moments survive from a start with parallel spins.", "Band gap (PBE): 1.32 eV, direct, at Γ."]}, "run_times": {"this_calculation": ["PBE single point (9 atoms, 3×3×3 k-mesh, spin-polarised): 4 s on 4 vCPUs (AMD EPYC).", "PBE relaxation, 3 runs (9 atoms): from 5 s (5×5×5 k-mesh, 2 steps) to 7 s (3×3×3 k-mesh, 5 steps) on 4 vCPUs (AMD EPYC), summing to 18 s.", "PBE single point with band energies, 2 runs (9 atoms, 3×3×3 k-mesh): 3 s (bands at 2 k-points) and 5 s (bands at 20 k-points) on 4 vCPUs (AMD EPYC).", "Together these used 2.0 vCPU-minutes."]}}